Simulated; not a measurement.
{"formula": "Fe(AsF3)2(AsF6)2", "space_group": "P2_1/c", "property": "band gap and magnetic moments under pressure", "method": {"name": "r²SCAN+U+rVV10 (U = 2.5 eV on Fe), from cells of slightly less and more volume with the shape and atoms relaxed, at 0 K", "program": "dft", "known_error": "In our tests of r²SCAN on nine mostly stiff crystals without moments, the gap's dE/d ln V was on average 1.0 eV from the measured one and its dE/dP 7 meV per GPa, though a soft crystal's error per GPa can be many times that, and those tests say nothing of a magnet's slopes."}, "notes": ["Its molecules, chains or layers are only weakly bound to one another, so the modulus, and any slope per GPa, is rough.", "The remaining notes are on the crystal's structure and ground state.", "In our tests on five chlorides and bromides, the gap in r²SCAN with a U was up to 1.5 eV too narrow. We have tested no fluoride, whose gap may be several eV too narrow.", "r²SCAN+U+rVV10 can choose the wrong magnetic order, or give one to a crystal that really has none."], "caution": "The crystal's structure or ground state is in some doubt; see the notes after the results.", "structure": {"cell": {"a": 7.181, "b": 12.197, "c": 9.791, "beta": 133.18}, "sites": [["Fe", "2a", 0, 0, 0], ["As", "2b", 0.5, 0, 0], ["As", "2d", 0.5, 0, 0.5], ["As", "4e", 0.0916, 0.2064, 0.5298], ["F", "4e", 0.0496, 0.7515, 0.6902], ["F", "4e", 0.0353, 0.1593, 0.0791], ["F", "4e", 0.2086, 0.0424, 0.9334], ["F", "4e", 0.2133, 0.0452, 0.4257], ["F", "4e", 0.337, 0.5431, 0.7681], ["F", "4e", 0.3284, 0.5437, 0.2741], ["F", "4e", 0.393, 0.2446, 0.6326], ["F", "4e", 0.4508, 0.6261, 0.0467], ["F", "4e", 0.5264, 0.1273, 0.9399]], "relaxed_in": "r²SCAN+U+rVV10 (U = 2.5 eV on Fe)", "starting_structure": "a calculated one from the Materials Project"}, "values": {"gap_slope_with_pressure_meV_per_GPa": -72.4, "gap_slope_with_log_volume_eV": 1.35, "least_direct_gap_slope_with_log_volume_eV": 1.33, "log_moment_slope_with_log_volume": 0.0, "hydrostatic_bulk_modulus_GPa": 18.6}, "ground_state": {"method": "r²SCAN+U+rVV10", "program": "dft", "energy_above_hull_meV_per_atom": 4, "band_gap_eV": 3.37, "magnetic_order": "ferromagnetic", "kind_of_order_is_decided_in_this_method": false}, "notes_on_the_results": {"notes": ["With 2% less and more volume (steps of 0.02 in ln V), and the shape and atoms relaxed, in the same magnetic order, the pressure changes by +0.40 and −0.34 GPa, which is a bulk modulus of 18.6 GPa. Each 1% of volume changes a by 0.22%, b by 0.55% and c by 0.30%, and the angles too.", "The r²SCAN+U+rVV10 gap changes by −27 meV when squeezed and by +27 meV when stretched, so dE/d ln V is 1.35 eV and dE/dP is −72.4 meV per GPa.", "The gap stays direct, so the least direct gap has nearly the same slope.", "The integral of the spin density's size, which is 0.18 μB per atom, changes by +0.01% when squeezed and by 0.00% when stretched, so d ln m/d ln V is 0.00. The net moment doesn't change.", "The remaining notes are on the crystal's structure and ground state.", "The magnetic order is undecided, since the lowest states are too close to rank with confidence. The spins lie 7.2 Å or more apart and hardly couple, so they would be paramagnetic at all but the lowest temperatures.", "The gap depends on the order: in r²SCAN+U+rVV10 and on the same k-points, another state, with opposed spins and no net moment, has a gap that is 0.07 eV wider."]}, "run_times": {"this_property": ["r²SCAN+U+rVV10 relaxation in a fixed cell, 7 runs (46 atoms, 72 k-points, spin-polarised): from 61 s (1 step) to 7.2 min (7 steps) on 16 vCPUs (AMD EPYC), summing to 30 min.", "r²SCAN+U+rVV10 single point with band energies, 3 runs (46 atoms, 72 k-points, bands at 40 k-points, spin-polarised): 62 s to 1.9 min each on 16 vCPUs (AMD EPYC), summing to 4.4 min.", "Together these used 9.3 vCPU-hours."]}}